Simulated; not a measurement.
{"formula": "HgCdSnSe4", "space_group": "I-4", "property": "effective masses", "method": {"name": "r²SCAN+rVV10 without spin–orbit coupling or phonons, as the bare bands' conductivity masses, averaged over each edge's carriers at 300 K", "program": "The DFT code and BoltzTraP2 26.3.1", "known_error": "In our tests against HSE06 with spin–orbit coupling, r²SCAN's mean masses were 8% off for the electrons of 12 semiconductors and 13% off for the holes of nine, which were mostly too light."}, "notes": ["A carrier's mass is the harmonic mean over directions.", "The distance to the next band is the least at one k-point, among the states within 0.1 eV of the edge.", "Spin–orbit coupling on its heavy atoms can change the masses markedly.", "Spin–orbit coupling splits a degenerate valence top, and can make the holes' density-of-states mass lighter.", "The remaining notes are on the crystal's structure and ground state.", "Without spin–orbit coupling, a narrow gap in r²SCAN+rVV10 of a compound of Sb, Te, Hg or Tl can be too wide as well as too narrow.", "With spin–orbit coupling a gap in r²SCAN+rVV10 is usually too narrow, so it needn't be nearer the real one than the gap without."], "values": {"electron_mass_mₑ": 0.12, "electron_masses_by_direction_mₑ": {"in the ab plane": 0.11, "along c": 0.13}, "electron_density_of_states_mass_mₑ": 0.11, "effective_density_of_conduction_states_at_300_K_per_cm3": 8.8e+17, "conduction_bottom_at": "Γ", "distance_to_the_next_conduction_band_eV": 2.14, "hole_mass_mₑ": 0.64, "hole_masses_by_direction_mₑ": {"in the ab plane": 0.61, "along c": 0.71}, "hole_density_of_states_mass_mₑ": 1.5, "effective_density_of_valence_states_at_300_K_per_cm3": 4.5e+19, "valence_top_at": "Γ", "distance_to_the_next_valence_band_eV": 0.0}, "structure": {"cell": {"a": 5.83, "c": 11.61}, "sites": [["Hg", "2a", 0, 0, 0], ["Cd", "2c", 0, 0.5, 0.25], ["Sn", "2b", 0, 0, 0.5], ["Se", "8g", 0.2099, 0.2697, 0.637]], "relaxed_in": "r²SCAN+rVV10", "starting_structure": "a calculated one from the Open Quantum Materials Database"}, "ground_state": {"method": "r²SCAN+rVV10", "program": "dft", "energy_above_hull_meV_per_atom": 14, "magnetic_order": "none"}, "notes_on_the_results": {"notes": ["Two bands meet at the valence top, to within 5 meV."]}, "run_times": {"this_property": ["r²SCAN+rVV10 single point with band energies (7 atoms, 128 k-points, bands at 39 k-points): 33 s on 4 vCPUs (Intel Xeon).", "r²SCAN+rVV10 single point with band energies, 5 runs (7 atoms, 128 k-points): from 13 s (bands at 320 k-points) to 27 s (bands at 197 k-points) on 16 vCPUs (Intel Xeon), summing to 90 s.", "BoltzTraP2, band interpolation and Boltzmann transport (7 atoms, 4 bands, 729 irreducible k-points): 17 s on 4 vCPUs (AMD EPYC).", "Together these used 27 vCPU-minutes."]}}